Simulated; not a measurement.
{"formula": "K4ZnBi2", "space_group": "C222_1", "property": "surface energy and band edges", "of": {"face": "(0 1 0)", "termination": "half a plane of K, with K2Zn at 1.72 Å beneath it as cut"}, "method": {"name": "r²SCAN+rVV10 on a slab, with HSE06 for the band edges that are marked so", "program": "dft", "known_error": "In our tests on ten faces, ionisation energies were on average 0.4 eV off in HSE06 and 0.8 in r²SCAN, and up to 1.1 and 1.7 too low (MgO), and seven faces' affinities 0.3 and 0.4 eV off on average, and up to 0.9 and 1.2; the surface energy is untested."}, "notes": ["The cut leaves half of one plane on each side, and a face that ends in a whole plane can have very different values.", "The slab is bare and stoichiometric. A learned potential (PET-OMat) chose its cut and starting positions, from which r²SCAN+rVV10 relaxed it, with its middle held. A reconstruction may have been missed.", "The remaining notes are on the crystal's structure and ground state.", "The ground state's two gaps alone don't show whether spin–orbit coupling has inverted the bands.", "Without spin–orbit coupling, the gap in r²SCAN+rVV10 of a compound of Pb, Bi or Po can be far wider than the real one, as it is in PbTe and Bi₂Te₃.", "With spin–orbit coupling a gap in r²SCAN+rVV10 is usually too narrow, unless the bands are inverted, so it needn't be nearer the real one than the gap without."], "caution": "Some of these results are doubtful; see the notes after them.", "values": {"surface_energy_J_per_m2": 0.28, "ionisation_energy_eV": 2.48, "electron_affinity_eV": 1.59, "ionisation_energy_hse06_eV": 2.59, "electron_affinity_hse06_eV": 1.61, "gap_at_face_eV": 0.89, "tensile_surface_stress_averaged_over_directions_N_per_m": 0.2, "outer_atoms_move_out_from_slab_middle_A": {"K": -0.32}}, "structure": {"cell": {"a": 6.237, "b": 10.455, "c": 17.098}, "sites": [["K", "4a", 0.1148, 0, 0], ["K", "4b", 0, -0.0011, 0.25], ["K", "8c", 0.1035, 0.3352, 0.8954], ["Zn", "4b", 0, 0.3353, 0.25], ["Bi", "8c", 0.1127, 0.326, 0.107]], "relaxed_in": "r²SCAN+rVV10", "starting_structure": "a measured one from the Crystallography Open Database", "slab": {"atoms": 42, "thickness_A": 15.7, "surface_cell": {"a": 6.24, "b": 17.1, "gamma": 90.0}}}, "ground_state": {"method": "r²SCAN+rVV10", "program": "dft", "energy_above_hull_meV_per_atom": 0, "magnetic_order": "none"}, "notes_on_the_results": {"notes": ["The cut breaks 9.4 K–Bi (3.54 to 4.06 Å) bonds per nm², besides 11.3 K–K (3.91 to 4.33 Å) and 1.9 K–Zn (3.52 Å) contacts, for the two new faces together.", "The values leave out spin–orbit coupling, which takes the crystal's gap from 0.89 to 0.53 eV, and can move both band edges. If it inverts the bands, the real face may have states that cross the gap."]}, "run_times": {"this_property": ["The learned potential PET-OMat, first guess at the structure, which DFT may not use (14 atoms): 13 s on 4 vCPUs (AMD EPYC).", "The learned potential PET-OMat, screening and relaxations of candidate slabs, 3 runs (at most 128 atoms): from 78 s (1 face) to 6.1 min (13 faces) on 16 vCPUs, summing to 9.0 min.", "r²SCAN+rVV10 relaxation in a fixed cell (28 atoms, 12 k-points, cell with vacuum, 5 steps): 2.8 min on 4 vCPUs (Intel Xeon 6975P-C).", "r²SCAN+rVV10 single point, 4 runs: from 45 s (14 atoms, 70 k-points) to 79 s (28 atoms, 15 k-points, cell with vacuum) on 4 vCPUs, summing to 4.1 min.", "r²SCAN+rVV10 relaxation in a fixed cell, 5 runs (cell with vacuum): from 55 s (28 atoms, 8 k-points, 5 steps) to 4.0 min (56 atoms, 12 k-points, 13 steps) on 16 vCPUs (AMD EPYC), summing to 8.5 min.", "r²SCAN+rVV10 single point, 5 runs (cell with vacuum): from 33 s (28 atoms, 10 k-points) to 56 s (56 atoms, 15 k-points) on 16 vCPUs (AMD EPYC), summing to 3.4 min.", "r²SCAN+rVV10 single point, 2 runs (28 atoms, 3 k-points, cell with vacuum): 40 to 41 s each on 4 vCPUs (AMD EPYC).", "r²SCAN+rVV10 single point with band energies, 3 runs (bands at 14 k-points, cell with vacuum): from 85 s (42 atoms, 10 k-points) to 2.0 min (56 atoms, 15 k-points) on 16 vCPUs (AMD EPYC), summing to 5.0 min.", "r²SCAN+rVV10 single point with band energies, 2 runs (14 atoms, bands at 1 k-point): 21 s (30 k-points) and 22 s (42 k-points) on 4 vCPUs (AMD EPYC).", "HSE06 single point with band energies (14 atoms, 30 k-points, bands at 3 k-points): 26 s on 32 vCPUs (AMD EPYC).", "HSE06 single point, 2 runs (28 atoms, 3 k-points, cell with vacuum): 73 to 86 s each on 16 vCPUs (AMD EPYC).", "Together these used 8.4 vCPU-hours.", "These runs were for 3 cuts of its faces together."]}}